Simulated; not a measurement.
{"formula": "Ta6NbMo5", "space_group": "Cmmm", "property": "orbital make-up of the electronic states", "method": {"name": "r²SCAN, with Löwdin's projections of the states", "program": "our DFT code", "known_error": "In our tests on 61 crystals, our DFT code and VASP agreed within 0.05 eV on a centre and 1 point on a share nine times in ten, but another choice of orbitals often changes a share by 10 to 60% of itself, and typically moves a centre by 0.1 eV, or by 0.3 for an early metal's d and 0.7 for a metal's p."}, "notes": ["Our DFT code projects the states on free atoms' orbitals, made orthogonal by Löwdin's method, and our own script averages over energy, so counts and shares are approximate.", "A shell's centre is the mean energy of the middle 80% of its filled states, over all its element's atoms, and its marks are the means around their 10% and 90% points. Its count includes its share of the bonds, so a formally empty shell has one too.", "Energies are from the Fermi level, and states are counted down to −17 eV. A shell may have gaps between its marks, so its centre is a mean and needn't be a level. Weight in a distant band can pull a mark far out, and the centre too.", "Densities of states are of both spins, and are converged to about 5%, except beside narrow peaks and in dips. Those at the Fermi level are averaged over about 0.1 eV, so beside a steep edge they take in its tail.", "The rest of the states lies in shells that aren't named, such as most elements' outer s, or in no orbital, as between the atoms. Most metals' empty p shells aren't projected on, so their neighbours' counts and shares take in part of that weight.", "These states are calculated without spin–orbit coupling, which would split Ta 5d."], "structure": {"cell": {"a": 4.571, "b": 13.66, "c": 6.474}, "sites": [["Ta", "4k", 0, 0, 0.2539], ["Ta", "8n", 0, 0.3313, 0.2525], ["Nb", "2b", 0.5, 0, 0], ["Mo", "2c", 0.5, 0, 0.5], ["Mo", "4i", 0, 0.1658, 0], ["Mo", "4j", 0, 0.167, 0.5]], "relaxed_in": "r²SCAN", "starting_structure": "a calculated one from the Alexandria database"}, "values": {"filled_shells": {"Ta 5d": {"electrons_per_atom": 3.9, "centre_eV": -1.96, "lower_mark_eV": -3.9, "upper_mark_eV": -0.4}, "Nb 4d": {"electrons_per_atom": 4.3, "centre_eV": -1.8, "lower_mark_eV": -3.9, "upper_mark_eV": -0.3}, "Mo 4d": {"electrons_per_atom": 5.3, "centre_eV": -1.94, "lower_mark_eV": -3.9, "upper_mark_eV": -0.5}}, "states_at_the_fermi_level_per_eV_per_atom": 0.84, "mean_states_per_eV_per_atom_in_ranges_from_the_fermi_level": {"−1.5 to 0 eV": 1.31, "−0.3 to 0 eV": 1.07, "0 to 0.3 eV": 0.59, "0 to 1.5 eV": 0.45}, "shares_at_the_fermi_level_percent": {"Mo 4d": 39, "Ta 5d": 34, "Nb 4d": 12, "the rest": 15}, "states_at_the_fermi_level_per_eV_per_atom_of_its_element": {"Ta 5d": 0.57, "Nb 4d": 1.19, "Mo 4d": 0.78}}, "ground_state": {"method": "r²SCAN", "program": "our DFT code", "energy_above_hull_meV_per_atom": 17, "magnetic_order": "none"}, "notes_on_the_results": {"notes": ["Within 1.5 eV of the Fermi level the density of states, per eV and atom and averaged over about 0.1 eV, is highest (1.72) at −0.65 eV. It stays above half of that from −2.23 to −0.03 eV, which reaches beyond those 1.5 eV. Within 1.5 eV of the Fermi level it is lowest (0.25) at +1.45 eV."]}, "run_times": {"this_property": ["Our DFT code, r²SCAN single point with density of states (12 atoms, 384 k-points, 2,250-point k-mesh for the density of states): 53 s on 16 vCPUs (AMD EPYC)."]}}